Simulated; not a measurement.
{"formula": "AlAsO4", "space_group": "P3_121", "property": "Bader charges", "method": {"name": "r²SCAN, with Bader's analysis of the density", "program": "our DFT code", "known_error": "In our tests on over 100 crystals, our DFT code's and VASP's mean charges of an element differed by 0.01 e in the median, and by about 0.3 e at most, in perchlorates, where our DFT code's match a calculation with all the electrons."}, "notes": ["A Bader charge is not an oxidation state: in a salt it's usually smaller, and in an alloy it also counts how the atoms share the space.", "Our own script averages the atoms' charges, and gives any maximum of the density on a bond between two like atoms of a non-metal or metalloid to those atoms.", "The remaining notes are on the crystal's structure and ground state.", "The gap in r²SCAN is typically 20 to 30% too narrow, by our tests."], "structure": {"cell": {"a": 5.035, "c": 11.265}, "sites": [["Al", "3a", 0.4576, 0, "1/3"], ["As", "3b", 0.4557, 0, "5/6"], ["O", "6c", 0.1087, 0.7019, 0.2809], ["O", "6c", 0.1178, 0.7138, 0.7866]], "relaxed_in": "r²SCAN", "starting_structure": "a measured one from the Crystallography Open Database"}, "values": {"mean_charges_e": {"Al": 2.59, "As": 2.97, "O": -1.39}, "mean_basin_volumes_Å3": {"Al": 3.6, "As": 7.3, "O": 17.9}}, "ground_state": {"method": "r²SCAN", "program": "our DFT code", "energy_above_hull_meV_per_atom": 0, "magnetic_order": "none"}, "run_times": {"this_property": ["Our DFT code, r²SCAN single point with Bader charges (18 atoms, 243 k-points): 11 s on 4 vCPUs (AMD EPYC)."]}}